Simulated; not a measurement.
{"formula": "V2O3", "space_group": "Iba2", "property": "vacancy", "of": {"defect": "V vacancy", "site": ["V", "8c", 0.2168, 0.2499, 0.0297], "charge": 0}, "method": {"name": "r²SCAN+U (U = 1 eV on V) supercell, relaxed in a fixed cell", "program": "dft", "known_error": ""}, "notes": ["It is in an antiferromagnetic supercell of 120 atoms that repeats every 9.4 Å.", "With a U, the energy of elemental V has a shift that is fitted to measured formation enthalpies.", "In the compound the chemical potential of V is at most its element's, and wherever it is lower, the vacancy costs less by as much.", "Only the neutral defect was calculated, though in a crystal with a gap a charged one may cost less.", "An element's sites are numbered in the order in which the structure lists them.", "The remaining notes are on the crystal's structure and ground state.", "The crystal's structure is within 0.1 Å of space group Ibca.", "In our tests on oxides, the gap in r²SCAN with a U missed measured ones by 0.5 eV on average, and was about as often too wide as too narrow.", "r²SCAN+U can choose the wrong magnetic order, or give one to a crystal that really has none.", "With a U, an order of the d orbitals can distort a crystal far more than it really does."], "caution": "The crystal's structure or ground state is in some doubt; see the notes after the results.", "structure": {"cell": {"a": 9.404, "b": 9.488, "c": 9.328}, "sites": [["V", "4a", 0, 0, 0], ["V", "4b", 0, 0.5, 0.0611], ["V", "8c", 0.0017, 0.2492, 0.2802], ["V", "8c", 0.2168, 0.2499, 0.0297], ["V", "8c", 0.2489, 0.4688, 0.7807], ["O", "8c", 0.0931, 0.3915, 0.9057], ["O", "8c", 0.0944, 0.1076, 0.154], ["O", "8c", 0.1318, 0.3501, 0.6345], ["O", "8c", 0.1328, 0.1482, 0.4271], ["O", "8c", 0.1401, 0.1211, 0.8761], ["O", "8c", 0.1408, 0.3791, 0.1835]], "relaxed_in": "r²SCAN+U (U = 1 eV on V)", "starting_structure": "a calculated one from the Materials Project"}, "values": {"formation_energy_with_its_atom_put_in_its_element_eV": 4.09, "element_as": "V's fitted energy", "change_of_net_moment_muB": 1.0}, "ground_state": {"method": "r²SCAN+U", "program": "dft", "energy_above_hull_meV_per_atom": 0, "magnetic_order": "antiferromagnetic", "kind_of_order_is_decided_in_this_method": false}, "notes_on_the_results": {"notes": ["Of the sites that DFT relaxed, the cheapest is V4.", "Relaxing moves the nearest atoms: 6 O by 0.09 to 0.28 Å outwards.", "The crystal's gap in r²SCAN+U is 0.92 eV, and the vacancy leaves 1.0 empty states in it, about 0.6 eV above the valence band. Further empty levels lie down to about 0.1 eV under the conduction band.", "If V's charge in the crystal is +3, as was assumed, its vacancy leaves three holes. A U can hold them on single atoms, so relaxations were started with them on chosen atoms, and with none chosen. In the lowest, they go mainly to 2 V at 3.1 Å and 1 V at 3.6 Å from the empty site. The moment within those atoms' spheres is 0.8 μB, against 1.5 in the crystal. Of the four starts, two ended in that state. The start on 3 V at 3.1 Å ended with them on 2 V at 3.1 Å and 1 V at 3.6 Å, 0.12 eV higher, and with a net moment of 3.0 μB in the cell against the lowest's 1.0. The start on 1 V at 3.1 Å, 1 V at 4.7 Å and 1 V at 4.8 Å ended with them on 2 V at 3.1 Å and 1 V at 3.6 Å, 0.12 eV higher, and with a net moment of 3.0 μB in the cell against the lowest's 1.0. No start put a lone hole on a single anion. Other placements may be lower.", "A learned potential (PET-OMat) gave DFT its first guesses. It also pushed the atoms around this vacancy to look for other minima, and the lowest that it reached in that way led DFT to the form that counts. Such a search can miss a still lower one. Five further starting structures for DFT, on one of the sites, had a new bond or two between the vacancy's anions, or one anion moved into the empty site. Those gave no clearly lower form. Also relaxed: V3, 0.03 eV higher (its largest move is O's 0.30 Å); V2, 0.11 eV higher (its largest move is O's 0.34 Å); V4 from its first guess, 0.11 eV higher (its largest move is O's 0.30 Å); V5, 0.15 eV higher; V4 from a starting structure with an anion in the empty site, 0.23 eV higher; V1, 0.24 eV higher; V4 from a starting structure with bonded anions, 0.26 eV higher; V4 from a starting structure with bonded anions, 0.40 eV higher.", "The remaining notes are on the crystal's structure and ground state.", "The crystal's relaxation began in space group Ia-3 with 40 atoms in the primitive cell, and didn't keep that symmetry.", "The magnetic order is undecided, since the lowest states are too close to rank with confidence."]}, "run_times": {"this_property": ["The learned potential PET-OMat, relaxations of a supercell with a vacancy (119 atoms, 5 defect positions): 3.6 min on 16 vCPUs (AMD EPYC).", "r²SCAN+U relaxation in a fixed cell, 31 runs (9 k-points, spin-polarised): from 6.7 min (119 atoms, 7 steps) to 45 min (119 atoms, 27 steps) on 16 vCPUs, summing to 11 h.", "r²SCAN+U single point, 7 runs (spin-polarised): from 27 s (40 atoms, 3×3×3 k-mesh) to 11 min (119 atoms, 32 k-points) on 16 vCPUs, summing to 39 min.", "r²SCAN+U relaxation in a fixed cell, 6 runs (119 atoms, 9 k-points, spin-polarised): from 19 min (20 steps) to 37 min (26 steps) on 16 vCPUs (AMD EPYC), summing to 2.6 h.", "Together these used 234 vCPU-hours.", "Its runs, timed or not, include those on the perfect crystal, but not any shared ones behind its element's energy."]}}